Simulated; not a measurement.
{"step": "Ta(NH)I5* → Ta(HI)NI4*", "face": "ε-TaN(10-11)", "about": "Part of a network of reactions for the thermal atomic layer deposition of TaN on itself. The slab was cut from the crystal at rev-vdW-DF2's lattice (a = 5.210, c = 2.913 Å), and is 9.2 Å thick, with its lowest 58% of atoms held and N outermost. In rev-vdW-DF2 it had the lowest surface energy of 12 endings with the film's own formula, of 4 low-index faces that aren't polar, each in its smallest cell. In rev-vdW-DF2's tests of this slab with Cl, CO and an adatom, a finer k-mesh than the energies' moved an energy of adsorption by up to 0.02 eV (0.7%), a wider cell (where the site was the same) by 0.006 eV (0.3%), and more held layers by 0.03 eV (1.1%), where the percentages are of those energies' mean size. Vibrations are taken on a rigid slab, so by the reduced mass the stretch of a bond to one of its N, other than H's, can be a quarter or more too low. The film is taken to be this form of the crystal, though it may grow in another, or be amorphous.", "method": "Plane-wave PAW DFT in our DFT code. rev-vdW-DF2 made the structures and vibrations, from starts that learned potentials proposed, and r²SCAN+rVV10, optB88-vdW and RPBE are single points on those structures. optB88-vdW is close kin to rev-vdW-DF2, so their agreement shows little, and RPBE has no dispersion, so it binds large fragments too weakly. A star marks what is adsorbed. Each fragment is alone in its cell on a clean face, where a film that grows is crowded and rough. Energies are electronic, with no zero-point energy unless they say so. The slab is Ta48N48, with its lowest 56 atoms held, in a cell of 1.12 nm² by 27.5 Å, with a dipole correction. Its k-mesh is 2×2 shifted for structures and 3×3 shifted for energies, which are extrapolated from a Gaussian smearing of 0.2 eV. Each energy had a search for lower electronic states. rev-vdW-DF2's also tested for a magnet, and the other methods have spin only where it found one. Wavenumbers are with the slab held still, so by the reduced mass the stretch of a bond to one of its atoms is too low, by up to about half where that atom is much the lighter. Reactants and products are each at their lowest found, and apart, from runs that aren't among those timed here. Atoms count as bonded within 1.22 times the sum of their covalent radii plus 0.1 Å, and hollows of different stacking aren't told apart.", "search": "The learned potential PET-MAD began 36 scans and 80 guesses with the bonds half made, and refined the lowest. Another learned potential climbed from 32 copies of the lowest tops. DFT tried 1 of the lowest paths, and a lower one may exist. Moves between sites and conformers are taken to be faster than the step. One calculator jumped between all these structures, which is the likely cause of any warning on its trajectory's energy.", "known_errors": ["Against 15 barriers of small molecules on Ru, Rh, Ir and NiAl, derived from measurements (three are those of functionals that match molecular beams, one of them RPBE), the mean absolute error was 0.41 eV (46% of the mean size) in rev-vdW-DF2, 0.50 (55%) in r²SCAN+rVV10, 0.35 (39%) in optB88-vdW and 0.16 (18%) in RPBE. On average rev-vdW-DF2 put the 7 from the gas 0.56 eV (77%) too low, the 5 splittings on the surface 0.29 eV (31%) too low and the 3 recombinations 0.28 eV (22%) too high. In rev-vdW-DF2, 29 differences between them of over 0.2 eV (0.87 on average) were 58% off, and 86% had the right sign. So rev-vdW-DF2 missed our pass mark (0.2 eV and 25%, with differences under 50% off and 85% right in sign). RPBE met it. Trends between faces are barely tested. No measured case had a halogen, a precursor or a large ligand, or was on Mo or a silicide.", "In all 26 whole reactions that were checked against tabulated enthalpies (of metal halides, carbonyls and RuO₄), all four methods put the way from the gaseous precursor to the film too far uphill, by a mean 1.6 to 1.9 eV a molecule (47% to 57% of the mean size). Their spread doesn't show this error, and how it's shared among the steps is unknown.", "A random 162 steps were searched again on PET-MAD alone, about three times as hard and from another seed. In rev-vdW-DF2 its top was over 0.1 eV lower (about 14% of a typical barrier) in 24, and that much higher in 11. Only 10 of the lower ones were converged saddles that lead to the products, and those were at most 0.5 eV lower.", "As a test of the program alone, VASP made r²SCAN+rVV10 single points on the same structures for 1099 steps of smaller fragments without spin. Its barriers differed from our DFT code's by a mean 0.004 eV (0.6% of their mean size), and by at most 0.03."], "outcome": "On the lowest proposed path DFT couldn't converge this step's saddle, so the barrier is only an estimate, which may be too high or too low. The top is no stationary point: DFT relaxed it with its reacting coordinates held where PET-MAD's path was highest, and with springs on any other bond within the adsorbate that was about to part. ", "in_rev-vdW-DF2": {"apart": {"Ta(NH)I5*": "Ta to 1 Ta; I to 1 Ta (×2); I to 3 Ta; N to 2 Ta"}, "at_the_top": {"bonds_to_the_slab_Å": {"I2–Ta(s)": [3.46], "I3–Ta(s)": [2.98], "I5–Ta(s)": [2.9, 3.27], "I6–Ta(s)": [2.9], "N7–Ta(s)": [2.12, 2.23]}, "own_bonds_Å": {"Ta1–I2": 2.8, "Ta1–I3": 2.85, "Ta1–I4": 2.69, "Ta1–I5": 3.37, "Ta1–I6": 3.01, "Ta1–N7": 1.98, "Ta1–H8": 2.05, "N7–H8": 1.08}, "bader_charge_e": -1.55, "bader_charges_e": {"Ta1": 1.72, "I2": -0.43, "I3": -0.4, "I4": -0.44, "I5": -0.47, "I6": -0.45, "N7": -1.38, "H8": 0.29}, "work_function_eV": {"clean": 4.28, "with_it": 4.74}, "d_band_centre_of_the_bonded_atoms_when_clean_eV": 0.89, "moment_of_the_cell_μB": 0.97, "largest_move_of_a_slab_atom_Å": 0.16, "wavenumbers_cm-1": "31i 11 22 25 31 42 51 59 66 77 79 86 96 104 113 128 136 198 337 364 544 675 1151 2721", "structure_Å": "Ta1 0.00 0.00 2.53; I2 2.07 1.88 2.54; I3 -2.11 1.91 2.46; I4 0.04 -0.72 5.12; I5 2.76 -1.81 1.87; I6 -1.97 -2.24 2.15; N7 -0.30 0.23 0.59; H8 0.73 0.53 0.68; Ta(s) 1.91 1.95 -0.91; Ta(s) -1.33 1.95 -0.42; Ta(s) 1.89 -3.35 -0.89; Ta(s) 4.07 -0.70 -0.47; Ta(s) -1.31 -3.27 -0.48; Ta(s) 0.00 -0.74 -1.27"}}, "notes": ["Ta(HI)NI4* has no energy, as it relaxed to TaNI2* + H* + 3 I*.", "In rev-vdW-DF2, r²SCAN+rVV10, optB88-vdW, RPBE the top lies below the reactants or the products, so the barrier is at least the rise to the higher of those."], "doubts": ["Some of these results are doubtful; see the notes after them."], "notes_on_the_results": {"doubts": ["Ta(NH)I5* has a moment in r²SCAN+rVV10 that differs from rev-vdW-DF2's by over 2 μB, so that energy may include the slab's own magnetism.", "Ta(NH)I5* has a pose 0.37 eV lower in rev-vdW-DF2 that counts as broken, though its Ta–I distance is only 3.72 Å, so its energy depends on where a bond is taken to end."]}, "run_times": ["a search for a fragment's poses with the learned potential PET-MAD (104 atoms): 1,046 s on 16 vCPUs (AMD EPYC).", "a search for a step's saddles with the learned potential PET-MAD (104 atoms): 3,285 s on 16 vCPUs (Intel Xeon).", "rev-vdW-DF2 search for a saddle and its ends in our DFT code, with the learned potential PET-MAD choosing the steps (104 atoms): 18,991 s on 16 vCPUs (Intel Xeon).", "rev-vdW-DF2 relaxation of a slab in our DFT code (96 atoms): 72 s on 16 vCPUs (AMD EPYC).", "rev-vdW-DF2 single point on a slab in our DFT code, with a search for lower electronic states, 2 runs (96 atoms): 88 to 674 s each on 16 vCPUs (AMD EPYC, Intel Xeon).", "r²SCAN+rVV10 single point on a slab in our DFT code, with a search for lower electronic states (96 atoms): 280 s on 16 vCPUs (AMD EPYC).", "optB88-vdW single point on a slab in our DFT code, with a search for lower electronic states (96 atoms): 127 s on 16 vCPUs (Intel Xeon).", "RPBE single point on a slab in our DFT code, with a search for lower electronic states (96 atoms): 103 s on 16 vCPUs (Intel Xeon).", "searches for saddles and their ends with a learned potential, and not DFT (104 atoms): 45 s on one shared H100.", "rev-vdW-DF2 single point on a slab in our DFT code, with a search for lower electronic states (104 atoms): 769 s on 32 vCPUs (Intel Xeon).", "r²SCAN+rVV10 single point on a slab in our DFT code, with a search for lower electronic states (104 atoms): 2,168 s on 32 vCPUs (Intel Xeon).", "optB88-vdW single point on a slab in our DFT code, with a search for lower electronic states (104 atoms): 440 s on 32 vCPUs (Intel Xeon).", "RPBE single point on a slab in our DFT code, with a search for lower electronic states (104 atoms): 664 s on 32 vCPUs (Intel Xeon).", "rev-vdW-DF2 force constants of an adsorbate by finite differences in our DFT code, 2 runs (104 atoms): 1,209 to 1,419 s each on 16 vCPUs (AMD EPYC, Intel Xeon)."]}